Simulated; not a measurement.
{"formula": "Nd4Ga2O9", "space_group": "P2_1/c", "property": "Bader charges", "method": {"name": "r²SCAN, with Bader's analysis of the density", "program": "our DFT code", "known_error": "In our tests on ten compounds of lanthanides with 4f in the core, our DFT code's charge on the lanthanide was 0.03 to 0.08 e higher than VASP's, and no other element's differed by more."}, "notes": ["A Bader charge is not an oxidation state: in a salt it's usually smaller, and in an alloy it also counts how the atoms share the space.", "Our own script averages the atoms' charges, and gives any maximum of the density on a bond between two like atoms of a non-metal or metalloid to those atoms.", "The remaining notes are on the crystal's structure and ground state.", "Nd is calculated as trivalent, with its 4f electrons held in the core, so their moment and levels are left out. Its PAW file is pslibrary's, regenerated with an added f projector that was set by agreement with VASP.", "The gap in r²SCAN is usually too narrow, but the 4f levels that are left out, above all Pr's and Tb's, can really lie inside a wide gap, and make the real one narrower still."], "structure": {"cell": {"a": 7.789, "b": 11.02, "c": 11.543, "beta": 109.09}, "sites": [["Nd", "4e", 0.0222, 0.1047, 0.2836], ["Nd", "4e", 0.1653, 0.6232, 0.5699], ["Nd", "4e", 0.3342, 0.1205, 0.9107], ["Nd", "4e", 0.4758, 0.5889, 0.1924], ["Ga", "4e", 0.1552, 0.185, 0.6151], ["Ga", "4e", 0.2833, 0.6879, 0.8728], ["O", "4e", 0.0672, 0.0097, 0.8969], ["O", "4e", 0.0677, 0.7486, 0.8865], ["O", "4e", 0.1385, 0.2294, 0.4605], ["O", "4e", 0.2036, 0.0309, 0.6773], ["O", "4e", 0.2659, 0.7261, 0.2319], ["O", "4e", 0.2812, 0.5282, 0.8333], ["O", "4e", 0.2847, 0.2241, 0.2487], ["O", "4e", 0.4227, 0.0055, 0.1053], ["O", "4e", 0.4266, 0.7346, 0.0242]], "relaxed_in": "r²SCAN", "starting_structure": "a calculated one from the Materials Project"}, "values": {"mean_charges_e": {"Nd": 2.23, "Ga": 1.88, "O": -1.41}, "mean_basin_volumes_Å3": {"Nd": 17.2, "Ga": 9.8, "O": 16.2}}, "ground_state": {"method": "r²SCAN", "program": "our DFT code", "energy_above_hull_meV_per_atom": 14, "magnetic_order_without_4f_moments": "none"}, "run_times": {"this_property": ["Our DFT code, r²SCAN single point with Bader charges (60 atoms, 48 k-points): 61 s on 16 vCPUs (AMD EPYC)."]}}